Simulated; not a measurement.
{"formula": "NaTi4O8", "space_group": "P-1", "property": "effective masses", "method": {"name": "r²SCAN+U without spin–orbit coupling or phonons, as the bare bands' conductivity masses, averaged over each edge's carriers at 300 K", "program": "The DFT code and BoltzTraP2 26.3.1"}, "notes": ["A carrier's mass is the harmonic mean over directions.", "The distance to the next band is the least at one k-point, among the states within 0.1 eV of the edge.", "A density-of-states mass is that of one band with both spins which would hold as many carriers.", "The moments are held in their order, which a real crystal may have lost at 300 K. Another order, even of nearly the same energy, can halve or double a heavy mass.", "Values are capped at 50 mₑ. A heavier mass is only rough, and the interpolation's noise can make it far too light.", "These masses can depend strongly on the U, and with the same U two codes differed by a quarter in one of our tests. Real carriers in such a crystal may hop as small polarons, which are left out.", "Coordinates of k are in the reciprocal axes of the conventional cell.", "The remaining notes are on the crystal's structure and ground state.", "r²SCAN+U can choose the wrong magnetic order, or give one to a crystal that really has none.", "A U can give moments to a compound with one d electron that really has none, as it does the metal SrVO₃, and VO₂, whose ions really pair.", "With a U, an order of the d orbitals can distort a crystal far more than it really does."], "caution": "Some of these results are doubtful; see the notes after them.", "values": {"electron_mass_mₑ": 10, "electron_masses_by_direction_mₑ": {"along [01−1]": 5.9, "at 20° from a": 15, "at 19° from [111]": 18}, "electron_density_of_states_mass_mₑ": 8.7, "effective_density_of_conduction_states_at_300_K_per_cm3": 6.4e+20, "conduction_bottom_at": "near k = (0.07, 0.11, −0.5)", "distance_to_the_next_conduction_band_of_its_spin_eV": 0.0, "distance_to_the_conduction_bottom_of_the_other_spin_eV": 0.05, "hole_mass_mₑ": 7.2, "hole_masses_by_direction_mₑ": {"at 6° from b": 3.7, "at 5° from c": 7.4, "at 3° from the normal to the bc plane": "over 50"}, "hole_density_of_states_mass_mₑ": 5.9, "effective_density_of_valence_states_at_300_K_per_cm3": 3.6e+20, "valence_top_at": "Γ", "distance_to_the_next_valence_band_of_its_spin_eV": 0.0, "distance_to_the_valence_top_of_the_other_spin_eV": "over 3"}, "structure": {"cell": {"a": 6.477, "b": 8.444, "c": 11.439, "alpha": 100.64, "beta": 99.04, "gamma": 102.16}, "sites": [["Na", "1a", 0, 0, 0], ["Na", "1g", 0, 0.5, 0.5], ["Na", "2i", 0.0024, 0.2511, 0.7518], ["Ti", "2i", 0.2882, 0.8784, 0.5274], ["Ti", "2i", 0.2887, 0.6328, 0.7773], ["Ti", "2i", 0.2913, 0.1277, 0.2782], ["Ti", "2i", 0.2931, 0.3813, 0.0295], ["Ti", "2i", 0.2973, 0.7452, 0.0465], ["Ti", "2i", 0.2988, 0.4979, 0.2967], ["Ti", "2i", 0.3034, 0.9994, 0.8001], ["Ti", "2i", 0.3039, 0.2509, 0.5499], ["O", "2i", 0.0014, 0.718, 0.0313], ["O", "2i", 0.0032, 0.4695, 0.2834], ["O", "2i", 0.0071, 0.7837, 0.4705], ["O", "2i", 0.0085, 0.0363, 0.2236], ["O", "2i", 0.2855, 0.0807, 0.6456], ["O", "2i", 0.2902, 0.3287, 0.4002], ["O", "2i", 0.2929, 0.842, 0.9029], ["O", "2i", 0.297, 0.5896, 0.156], ["O", "2i", 0.3472, 0.0435, 0.4272], ["O", "2i", 0.3484, 0.8006, 0.6732], ["O", "2i", 0.3507, 0.2946, 0.1839], ["O", "2i", 0.3569, 0.5571, 0.9329], ["O", "2i", 0.3617, 0.1943, 0.9131], ["O", "2i", 0.3644, 0.4447, 0.6649], ["O", "2i", 0.369, 0.6992, 0.4202], ["O", "2i", 0.3689, 0.9499, 0.1712]], "relaxed_in": "r²SCAN+U (U = 1.4 eV on Ti)", "starting_structure": "a guess, made by putting other elements into another crystal's structure, and relaxing or resizing it with learned potentials"}, "ground_state": {"method": "r²SCAN+U", "program": "dft", "energy_above_hull_meV_per_atom": 0, "magnetic_order": "ferromagnetic"}, "notes_on_the_results": {"notes": ["The conduction band comes within 0.02 eV of its bottom at a point near k = (−0.37, 0.31, 0.33) too.", "Holes, whose edge lies at Γ: 3.71 mₑ at 6° from b, 7.38 at 5° from c and 99 at 3° from the normal to the bc plane, with a harmonic mean of 7.22. Their density-of-states mass, that of one band with both spins which would hold as many carriers as all their valleys do, is 5.94 mₑ. At the edge's own wavevector, the next band of its spin lies 0.04 eV lower. Among the states within 0.1 eV of the edge, that vertical distance falls to zero. The other spin's edge lies about 3.19 eV lower.", "The gap of these bands, 0.43 eV, is well under HSE06's, 1.04, but HSE06 can overstate the gaps of such compounds, so either may be the nearer.", "The real crystal may be a metal, without these band edges.", "The remaining notes are on the crystal's structure and ground state.", "The crystal's relaxation began in space group C2/m with 13 atoms in the primitive cell, and didn't keep that symmetry."], "on_the_method": {"known_error": "We have no test on magnets or on bands as narrow as its electrons' and holes', whose masses depend strongly on the functional and the U, and whose real carriers often hop as small polarons."}}, "run_times": {"this_property": ["r²SCAN+U single point with band energies, 6 runs (52 atoms, 160 k-points, spin-polarised): from 3.0 min (bands at 2 k-points) to 21 min (bands at 320 k-points) on 16 vCPUs (Intel Xeon), summing to 63 min.", "BoltzTraP2, band interpolation and Boltzmann transport (52 atoms, 26 bands, 479 irreducible k-points): 9 s on 4 vCPUs (Intel Xeon).", "Together these used 17 vCPU-hours."]}}